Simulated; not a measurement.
{"formula": "K2P3", "space_group": "Fddd", "property": "orbital make-up of the electronic states", "method": {"name": "r²SCAN+rVV10, with Löwdin's projections of the states", "program": "our DFT code", "known_error": "In our tests on 61 crystals, our DFT code and VASP agreed within 0.05 eV on a centre and 1 point on a share nine times in ten, but another choice of orbitals often changes a share by 10 to 60% of itself, and typically moves a centre by 0.1 eV, or by 0.3 for an early metal's d and 0.7 for a metal's p."}, "notes": ["Our DFT code projects the states on free atoms' orbitals, made orthogonal by Löwdin's method, and our own script averages over energy, so counts and shares are approximate.", "A shell's centre is the mean energy of the middle 80% of its filled states, over all its element's atoms, and its marks are the means around their 10% and 90% points. Its count includes its share of the bonds, so a formally empty shell has one too.", "Energies are from the valence-band top, and states are counted down to −17 eV. A shell may have gaps between its marks, so its centre is a mean and needn't be a level. Weight in a distant band can pull a mark far out, and the centre too.", "The shares of the highest filled and the lowest empty state are means over any states that are degenerate with them. Those within 0.3 eV can differ, since a flatter band nearby can outweigh that state.", "The rest of the states lies in shells that aren't named, such as most elements' outer s, or in no orbital, as between the atoms. At the lowest empty state it is so large that the named shells are a poor description. Most metals' empty p shells aren't projected on, so their neighbours' counts and shares take in part of that weight.", "The remaining notes are on the crystal's structure and ground state.", "The gap in r²SCAN+rVV10 is typically 20 to 30% too narrow, by our tests."], "values": {"filled_shells": {"K 3p": {"electrons_per_atom": 6.0, "centre_eV": -14.49, "lower_mark_eV": -14.7, "upper_mark_eV": -14.1}, "P 3p": {"electrons_per_atom": 3.8, "centre_eV": -3.27, "lower_mark_eV": -8.7, "upper_mark_eV": -0.6}}, "shares_within_0.3_eV_of_the_valence_band_top_percent": {"P 3p": 91, "the rest": 9}, "shares_within_0.3_eV_of_the_conduction_band_bottom_percent": {"P 3p": 61, "the rest": 39}, "shares_of_the_highest_filled_state_percent": {"P 3p": 91, "the rest": 9}, "shares_of_the_lowest_empty_state_percent": {"P 3p": 50, "the rest": 50}}, "structure": {"origin_choice": 2, "cell": {"a": 8.242, "b": 14.646, "c": 18.573}, "sites": [["K", "16g", 0.125, 0.125, 0.2508], ["K", "16g", 0.125, 0.125, 0.4891], ["P", "16f", 0.125, 0.4782, 0.125], ["P", "32h", 0.1021, 0.3014, 0.8769]], "relaxed_in": "r²SCAN+rVV10", "starting_structure": "a calculated one from the Materials Project"}, "ground_state": {"method": "r²SCAN+rVV10", "program": "our DFT code", "energy_above_hull_meV_per_atom": 0, "magnetic_order": "none"}, "notes_on_the_results": {"notes": ["The highest energy at which K 3p holds most of the states is −14.16 eV, and the next band begins 0.40 eV above that."]}, "run_times": {"this_property": ["Our DFT code, r²SCAN+rVV10 single point with density of states (20 atoms, 4×4×4 k-mesh, 9×9×9 k-mesh for the density of states): 49 s on 16 vCPUs (AMD EPYC)."]}}